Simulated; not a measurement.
{"formula": "La2AuSb4", "space_group": "P-4m2", "property": "relaxed structure and formation energy", "method": {"name": "r²SCAN+rVV10", "program": "our DFT code", "known_error": "On compounds with a large volume per atom in our tests, it missed measured formation enthalpies by 0.06 eV per atom and volumes by 1.7% on average. Its competing phases and elements may have used any of our builds. Put on one zero, their energies agreed within 0.13 meV per atom in nine of ten, but about one magnetic run in fifty ended in another state."}, "notes": ["A learned potential took the relaxation's first steps, and DFT finished it. No distortion of lower symmetry was looked for, except any that an order of spins or orbitals brings, so the crystal may be unstable against one.", "The values with spin–orbit coupling rest on a further run, with no atom moved. All the others leave it out. In our tests on six compounds, our DFT code and VASP differed by 0.01 eV per atom on average in the coupling's effect on the formation energy.", "The hull is built from a list of measured and predicted phases of these elements, in the same method. Most of those were relaxed by a learned potential and then loosely by DFT, which in a few left the potential's cell as it was.", "In our tests the cohesive energies of 22 transition metals missed by 0.4 eV per atom on average, and a compound carries its elements' errors in proportion.", "The states at the Fermi level are averaged over about 0.1 eV.", "A label such as Sb1 counts that element's sites, in the structure's order.", "The formation energy is relative to double hcp La, fcc Au and rhombohedral Sb.", "Our list of phases has no other structure of this formula, so none was compared."], "values": {"formation_energy_eV_per_atom": -0.943, "energy_above_hull_meV_per_atom": 22, "cohesive_energy_eV_per_atom": 4.29, "band_gap_eV": 0.0, "states_at_fermi_level_per_eV_per_atom": 0.43, "unenhanced_sommerfeld_coefficient_mJ_per_K2_per_mol_of_atoms": 1.01, "density_g_per_cm3": 7.91, "volume_Å3_per_atom": 28.83, "magnetic_order": "none", "formation_energy_with_spin_orbit_eV_per_atom": -0.955, "band_gap_with_spin_orbit_eV": 0.0, "states_at_fermi_level_with_spin_orbit_per_eV_per_atom": 0.43, "dimensions_of_bonding": 3, "is_polar": false, "nearest_neighbours_Å": {"Au–Sb": 2.7, "Sb–Sb": 3.18, "La–Au": 3.3}, "neighbours": {"La": "2 Au at 3.30 Å and 8 Sb (4 at 3.30 and 4 at 3.43 Å) [1 more Sb at 3.92 Å]", "Au": "4 Sb at 2.70 Å and 4 La at 3.30 Å", "Sb1": "4 Sb at 3.18 Å and 4 La at 3.43 Å", "Sb2": "4 Sb at 3.18 Å and 4 La at 3.43 Å", "Sb3": "2 Au at 2.70 Å (112° apart) and 4 La at 3.30 Å [1 more La at 3.92 Å]"}, "lowest_mixture_of_other_formulas": [{"formula": "La3Au3Sb4", "space_group": "I-43d", "share_of_atoms": 0.476, "formation_energy_eV_per_atom": -1.086, "structure_is_from": "the Materials Project"}, {"formula": "LaSb2", "space_group": "Cmce", "share_of_atoms": 0.429, "formation_energy_eV_per_atom": -1.043, "structure_is_from": "the Materials Project"}, {"formula": "Sb", "share_of_atoms": 0.095}], "energy_above_that_mixture_meV_per_atom": 22}, "structure": {"cell": {"a": 4.492, "c": 10.004}, "sites": [["La", "2g", 0, 0.5, 0.2412], ["Au", "1a", 0, 0, 0], ["Sb", "1c", 0.5, 0.5, 0.5], ["Sb", "1d", 0, 0, 0.5], ["Sb", "2g", 0, 0.5, 0.8497]], "relaxed_in": "r²SCAN+rVV10", "before_relaxation": {"source": "a calculated one from the Alexandria database", "space_group": "P-4m2", "cell": {"a": 4.539, "c": 9.953}, "sites": [["La", "2g", 0, 0.5, 0.2417], ["Au", "1a", 0, 0, 0], ["Sb", "1c", 0.5, 0.5, 0.5], ["Sb", "1d", 0, 0, 0.5], ["Sb", "2g", 0, 0.5, 0.8434]]}}, "notes_on_the_results": {"notes": ["The relaxed crystal is itself among the listed phases, one from Alexandria.", "No lower state came from starting with parallel spins."]}, "run_times": {"relaxation_and_ground_state": ["The learned potential PET-MAD, first guess at the structure, which DFT may not use (7 atoms): 11 s on 4 vCPUs (Intel Xeon).", "Our DFT code, r²SCAN+rVV10 single point, 5 runs (7 atoms): from 15 s (192 k-points, light settings) to 29 s (432 k-points) on 4 vCPUs (AMD EPYC), summing to 1.8 min.", "Our DFT code, r²SCAN+rVV10 relaxation, 2 runs (7 atoms, 5 steps): 10 s (192 k-points) and 15 s (432 k-points) on 16 vCPUs (AMD EPYC).", "Our DFT code, r²SCAN+rVV10 single point with band energies (7 atoms, 216 k-points, bands at 115 k-points): 13 s on 16 vCPUs (AMD EPYC).", "Our DFT code, r²SCAN+rVV10 single point with density of states (7 atoms, 147 k-points, 1,176-point k-mesh for the density of states): 11 s on 16 vCPUs (AMD EPYC).", "Our DFT code, r²SCAN+rVV10+SOC single point with density of states (7 atoms, 147 k-points, 1,176-point k-mesh for the density of states): 41 s on 16 vCPUs (AMD EPYC).", "Together these used 32 vCPU-minutes."]}}